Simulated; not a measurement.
{"material": "amorphous Ge₃₆P₁₁Se₅₃", "family": "selector and phase-change alloys", "design": {"base": "Se", "second": "P", "second_percent": 11, "third": "Ge", "third_percent": 36, "fourth": null, "fourth_percent": 0}, "nominal_atomic_percent": {"Ge": 36.0, "P": 11.0, "Se": 53.0}, "method": "One cell of this glass, which learned potentials quenched from the melt and DFT then relaxed. One cell's values scatter about the glass's. The melts were cooled under a load, which was chosen to bring six trial glasses near their measured densities. So fast a quench leaves more disorder than a real glass has, and the composition may really crystallise or unmix. VASP then calculated the cells in r²SCAN+rVV10 at one k-point, without spin. A cell counts as relaxed if no force is over 0.15 eV/Å. A learned potential proposes how the ions follow a strain or a field, and directions in which it slides are pinned. That can leave one cell's modulus a fifth too high. The moduli are Voigt's averages, an upper bound. Neighbours are counted within 0.4 Å of the sum of their covalent radii but not across four-membered rings, and their means are over the atoms. The mean bond length averages each kind of bond's median. The formation energy is from the elements' crystals and molecules, whose runs had their own cutoff and k-meshes, with no correction. The electrons' responses are plain r²SCAN's. The spectrum is of independent electrons on a finer mesh, with the empty bands raised by HSE06's shift. Tauc's line is fitted where α is 100,000 to 400,000 per cm. The index is at 1550 nm, from that spectrum alone. The index leaves out the defects' absorption, below the Tauc gap or under 0.25 eV in r²SCAN. A nearly gapless cell's index can be a fifth from the others'.", "check_against_measurements": {"summary": "Against measurements on chalcogenide films and glasses, this method's mean error, and its root-mean-square error in a change, were: density 3% low and 4% (32 cases, and 1 with no value); Young's modulus 14% low and 20% (32 cases); index 7% high and 11% (18 cases); dielectric constant κ 4% high and 24% (8 cases, and 2 with no value); Tauc gap 22% low and 29% (27 cases). Over amorphous materials of all sorts, they were 1% high and 2% for 50 bond lengths, and 1% high and 13% for 53 coordination numbers. Between like materials the Tauc gap did no better than predicting no change. There were too few cases to judge dielectric constant κ. No formation energy or thermal conductivity was compared.", "properties": {"density": {"bar": "met", "least_change_taken_as_resolved": "10%"}, "Young's modulus": {"bar": "missed, with an error in a change of 20%, against a bar of 13% and 44% for predicting no change", "least_change_taken_as_resolved": "22%"}, "refractive index": {"bar": "missed, with an error in a change of 11%, against a bar of 3.5% and 22% for predicting no change", "least_change_taken_as_resolved": "13%"}, "mean bond length": {"bar": "missed, with an error in a change of 2.7% among films, against a bar of 2% and 22% for predicting no change", "least_change_taken_as_resolved": "4%"}, "mean coordination number": {"bar": "missed, with an error in a change of 13% (15% among films), against a bar of 10% and 69% for predicting no change", "least_change_taken_as_resolved": "17%"}}, "failed": {"Tauc gap, between like materials": "an error in a change of 29%, against a bar of 9% and 24% for predicting no change"}}, "atoms_in_the_cell": {"Ge": 37, "P": 12, "Se": 54}, "density_g_per_cm3": 4.327, "youngs_modulus_gpa": 26.014, "mean_coordination": 2.874, "mean_bond_length_angstrom": 2.388, "formation_energy_ev_per_atom": -0.126, "bulk_modulus_gpa": 19.678, "shear_modulus_gpa": 10.164, "failures": [], "structure_from_the_learned_potential": {"cubic_cell_side_angstrom": 14.055, "positions_angstrom": {"Ge": [[8.805, 6.516, 3.313], [14.006, 3.149, 5.784], [2.434, 3.853, 13.61], [10.933, 7.981, 7.865], [5.368, 8.74, 8.954], [13.411, 11.848, 5.682], [7.516, 2.94, 8.158], [7.056, 6.359, 11.029], [1.695, 0.13, 7.753], [3.086, 3.391, 7.146], [6.04, 13.949, 2.373], [11.028, 13.278, 2.431], [1.023, 9.494, 4.678], [5.888, 11.31, 4.086], [13.979, 5.995, 3.632], [13.434, 10.731, 1.974], [1.683, 7.9, 1.647], [1.076, 13.787, 11.268], [5.779, 12.438, 13.563], [9.557, 3.045, 11.189], [13.926, 1.78, 12.194], [5.585, 4.116, 5.603], [8.164, 0.006, 8.642], [11.322, 7.682, 11.782], [5.581, 2.572, 0.005], [10.195, 13.178, 5.427], [7.827, 7.577, 0.113], [11.041, 5.142, 5.589], [3.766, 11.242, 11.162], [2.309, 10.364, 8.037], [1.553, 5.277, 10.331], [11.614, 4.53, 10.774], [2.367, 11.35, 3.574], [3.439, 6.817, 0.031], [8.818, 1.13, 0.431], [10.946, 13.114, 10.228], [12.601, 11.631, 12.722]], "P": [[11.518, 1.549, 12.565], [1.562, 10.243, 1.532], [8.879, 8.964, 9.036], [9.471, 6.326, 6.806], [11.044, 13.432, 12.749], [7.135, 8.495, 5.872], [8.858, 7.914, 10.958], [7.289, 7.808, 7.979], [9.744, 13.043, 0.414], [9.182, 7.867, 5.237], [6.641, 5.796, 2.538], [11.912, 6.628, 9.679]], "Se": [[9.75, 7.694, 1.443], [4.235, 9.724, 3.778], [0.812, 12.203, 13.001], [4.904, 4.779, 7.792], [10.28, 4.638, 3.402], [0.081, 3.644, 3.461], [3.498, 13.646, 11.17], [1.217, 4.791, 6.948], [13.37, 13.083, 2.195], [6.924, 11.769, 1.836], [6.104, 1.162, 8.89], [7.861, 9.294, 12.511], [0.044, 7.188, 9.71], [9.711, 1.88, 8.869], [8.092, 13.851, 6.275], [4.877, 7.18, 10.735], [2.84, 1.848, 8.902], [7.362, 10.761, 5.912], [11.035, 0.936, 4.105], [1.873, 10.095, 10.346], [3.187, 12.404, 7.129], [0.025, 13.317, 9.169], [0.749, 0.88, 5.685], [7.776, 3.3, 5.797], [12.84, 6.669, 5.57], [8.632, 12.337, 10.073], [0.78, 2.28, 0.248], [1.311, 5.776, 12.793], [11.933, 10.844, 10.621], [3.659, 8.554, 7.319], [3.417, 4.744, 1.472], [1.979, 7.247, 4.104], [4.051, 3.03, 12.115], [11.575, 5.513, 12.924], [13.471, 6.956, 1.568], [13.803, 3.395, 10.358], [7.375, 1.35, 12.661], [11.807, 3.154, 6.668], [4.396, 0.235, 0.714], [5.082, 13.513, 4.481], [4.207, 10.556, 13.361], [11.427, 12.131, 7.126], [0.204, 9.734, 7.053], [5.628, 10.972, 9.7], [7.725, 1.558, 2.519], [10.876, 2.454, 0.482], [7.395, 5.432, 13.173], [11.903, 10.059, 0.285], [12.713, 9.77, 4.094], [9.919, 11.591, 3.681], [6.032, 7.845, 1.663], [3.888, 2.551, 5.073], [5.373, 6.12, 4.393], [8.154, 4.777, 9.599]]}}, "structure_relaxed_by_dft": {"cubic_cell_side_angstrom": 14.112, "positions_angstrom": {"Ge": [[8.829, 6.682, 3.351], [14.046, 3.139, 5.774], [2.419, 3.902, 13.684], [10.817, 7.704, 7.921], [5.357, 8.571, 9.011], [13.607, 11.92, 5.708], [7.241, 3.187, 7.757], [7.191, 6.302, 11.205], [1.668, 0.071, 7.783], [3.072, 3.301, 7.076], [5.991, 13.851, 2.36], [11.08, 13.325, 2.374], [1.065, 9.544, 4.724], [6.009, 11.349, 4.234], [14.002, 6.067, 3.717], [13.628, 10.843, 1.958], [1.764, 7.945, 1.725], [1.362, 14.063, 11.323], [5.524, 12.879, 13.191], [9.635, 2.885, 11.193], [13.909, 1.712, 12.291], [5.451, 4.069, 5.226], [8.3, 0.223, 8.68], [11.308, 7.781, 11.891], [5.55, 2.6, 0.008], [10.356, 13.305, 5.424], [7.823, 7.823, 0.168], [11.064, 5.154, 5.549], [3.949, 11.125, 11.14], [2.32, 10.334, 8.098], [1.446, 5.273, 10.395], [11.601, 4.53, 11.116], [2.49, 11.388, 3.673], [3.539, 6.858, 0.1], [8.76, 1.026, 0.407], [11.025, 13.244, 10.362], [12.811, 11.787, 12.746]], "P": [[11.411, 1.627, 12.685], [1.715, 10.306, 1.627], [8.877, 8.876, 9.059], [9.358, 6.062, 6.821], [11.145, 13.536, 12.839], [7.135, 8.499, 5.978], [8.881, 7.94, 11.052], [7.28, 7.71, 8.037], [9.799, 13.025, 0.346], [9.196, 7.793, 5.42], [6.654, 6.011, 2.554], [11.805, 6.544, 9.856]], "Se": [[9.686, 8.094, 1.593], [4.302, 9.764, 4.139], [0.958, 12.375, 13.021], [4.982, 4.673, 7.586], [10.407, 4.869, 3.282], [0.058, 3.719, 3.461], [4.028, 13.54, 11.18], [1.183, 4.716, 7.048], [13.454, 13.195, 2.131], [6.88, 11.68, 1.977], [6.153, 1.15, 8.743], [7.912, 9.428, 12.519], [13.986, 7.093, 9.657], [9.914, 1.977, 8.912], [8.284, 13.975, 6.31], [4.96, 7.092, 10.856], [2.882, 1.789, 8.878], [7.529, 10.761, 6.016], [11.079, 0.988, 3.98], [1.929, 10.127, 10.423], [3.186, 12.373, 7.164], [0.162, 13.267, 9.316], [0.71, 0.845, 5.7], [7.512, 3.11, 5.151], [12.827, 6.746, 5.644], [8.686, 12.554, 10.131], [0.721, 2.389, 0.266], [1.35, 5.866, 12.859], [12.05, 10.956, 10.679], [3.546, 8.378, 7.481], [3.451, 4.754, 1.511], [1.973, 7.265, 4.192], [4.01, 3.019, 12.169], [11.561, 5.688, 13.171], [13.578, 7.028, 1.626], [13.746, 3.433, 10.501], [7.389, 1.42, 12.645], [11.828, 3.151, 6.605], [4.278, 0.268, 0.784], [5.167, 13.555, 4.557], [4.367, 10.621, 13.376], [11.64, 12.288, 7.114], [0.205, 9.765, 7.086], [5.73, 10.818, 9.595], [7.652, 1.449, 2.468], [10.73, 2.463, 0.532], [7.52, 5.607, 13.445], [12.207, 10.095, 0.206], [12.838, 9.875, 4.067], [10.04, 11.663, 3.713], [6.001, 8.061, 1.718], [3.616, 2.586, 4.881], [5.285, 6.247, 4.345], [7.936, 4.43, 10.014]]}}, "run_times": ["melt and quench on a learned NEP in LAMMPS, and an anneal on PET-MAD-S 1.6, 6 runs (96 to 103 atoms): 901 to 1,675 s each on 4 vCPUs (AMD EPYC, Intel Xeon).", "r²SCAN+rVV10 relaxation in VASP, 6 runs (96 to 103 atoms): 816 to 1,616 s each on 16 vCPUs (AMD EPYC).", "r²SCAN response to a field in VASP, 4 runs (96 to 103 atoms): 1,858 to 2,542 s each on 16 vCPUs (AMD EPYC).", "r²SCAN+rVV10 force constants in VASP, 4 runs (96 to 103 atoms): 460 to 712 s each on 16 vCPUs (AMD EPYC, Intel Xeon).", "r²SCAN+rVV10 elastic constants in VASP, 6 runs (96 to 103 atoms): 771 to 1,287 s each on 16 vCPUs (AMD EPYC, Intel Xeon).", "HSE06 levels in VASP, 4 runs (96 to 103 atoms): 156 to 325 s each on 16 vCPUs (AMD EPYC, Intel Xeon).", "r²SCAN optical spectrum in VASP, 4 runs (96 to 103 atoms): 366 to 934 s each on 16 vCPUs (AMD EPYC, Intel Xeon)."]}